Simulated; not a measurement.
{"formula": "LiPaTiO5", "space_group": "C2/c", "property": "relaxed structure and formation energy", "method": {"name": "r²SCAN", "program": "dft", "known_error": "On compounds of Pa to Cm in our tests, with or without rVV10, it missed over 50 measured formation enthalpies by 0.07 to 0.08 eV per atom and 147 volumes by 2.2% on average. Its competing phases and elements may have used any of our builds. Put on one zero, their energies agreed within 0.13 meV per atom in nine of ten, but about one magnetic run in fifty ended in another state."}, "notes": ["A learned potential took the relaxation's first steps, and DFT finished it. No distortion of lower symmetry was looked for, except any that an order of spins or orbitals brings, so the crystal may be unstable against one.", "The values with spin–orbit coupling rest on a further run, with no atom moved. All the others leave it out. With Pa to Cm we haven't tested the coupling's effect on the formation energy against measurement, and it can differ much between functionals and between programs.", "The hull is built from a list of measured and predicted phases of these elements, in the same method. Most of those were relaxed by a learned potential and then loosely by DFT, which in a few left the potential's cell as it was.", "In our tests the cohesive energies of 22 transition metals missed by 0.4 eV per atom on average, and a compound carries its elements' errors in proportion.", "In our tests the cohesive energies of Th to Cm missed by up to 1 eV per atom.", "A label such as O1 counts that element's sites, in the structure's order.", "Our list of phases has no other structure of this formula, so none was compared.", "Few compounds of Pa have been made, so a missing competing phase is likelier than usual.", "Protactinium has no stable isotope, so this crystal is radioactive.", "Where empty 5f levels set the gap, that in r²SCAN can be far narrower than a hybrid functional's, and we haven't tested it against measurement.", "With spin–orbit coupling a gap in r²SCAN is usually too narrow, so it needn't be nearer the real one than the gap without."], "values": {"formation_energy_eV_per_atom": -3.292, "energy_above_hull_meV_per_atom": 106, "cohesive_energy_eV_per_atom": 6.65, "band_gap_eV": 3.66, "gap_is_direct": false, "least_direct_gap_eV": 3.69, "density_g_per_cm3": 5.23, "volume_Å3_per_atom": 14.51, "magnetic_order": "none", "formation_energy_with_spin_orbit_eV_per_atom": -3.307, "band_gap_with_spin_orbit_eV": 3.37, "least_direct_gap_with_spin_orbit_eV": 3.37, "dimensions_of_bonding": 3, "is_polar": false, "nearest_neighbours_Å": {"Ti–O": 1.81, "Li–O": 1.95, "Pa–O": 2.14}, "neighbours": {"Li": "3 O (2 at 1.95 and 1 at 1.96 Å) [LiO₃, flat, with angles of 104 and 152°]", "Pa": "6 O (2 at 2.14, 2 at 2.17 and 2 at 2.23 Å) [PaO₆ octahedron, angles 84 to 96°]", "Ti": "4 O (2 at 1.81 and 2 at 1.84 Å) [TiO₄ tetrahedron, angles 105 to 113°]", "O1": "1 Li at 1.96 Å and 2 Pa at 2.17 Å", "O2": "1 Ti at 1.81 Å and 1 Pa at 2.14 Å", "O3": "1 Ti at 1.84 Å, 1 Li at 1.95 Å and 1 Pa at 2.23 Å"}, "shortest_distances_of_other_pairs_Å": {"Li–Ti": 3.19, "Li–Pa": 3.45, "Pa–Ti": 3.52, "Li–Li": 3.96, "Pa–Pa": 3.98, "Ti–Ti": 3.98}, "lowest_mixture_of_other_formulas": [{"formula": "LiPa3O8", "space_group": "Pm-3m", "share_of_atoms": 0.5, "formation_energy_eV_per_atom": -3.697, "structure_is_from": "Alexandria"}, {"formula": "TiO2", "space_group": "I4_1/amd", "share_of_atoms": 0.25, "formation_energy_eV_per_atom": -3.326, "structure_is_from": "the Materials Project"}, {"formula": "Li2TiO3", "space_group": "C2/c", "share_of_atoms": 0.25, "formation_energy_eV_per_atom": -2.871, "structure_is_from": "the Materials Project"}], "energy_above_that_mixture_meV_per_atom": 106}, "structure": {"cell": {"a": 6.267, "b": 10.215, "c": 7.841, "beta": 112.36}, "sites": [["Li", "4e", 0, 0.0259, 0.25], ["Pa", "4c", 0.25, 0.25, 0], ["Ti", "4e", 0, 0.4663, 0.25], ["O", "4e", 0, 0.8341, 0.25], ["O", "8f", -0.0001, 0.3587, 0.0664], ["O", "8f", 0.2418, 0.0714, 0.1611]], "relaxed_in": "r²SCAN", "before_relaxation": {"source": "a calculated one from the Alexandria database", "space_group": "C2/c", "cell": {"a": 6.385, "b": 10.262, "c": 7.918, "beta": 112.69}, "sites": [["Li", "4e", 0, 0.0263, 0.25], ["Pa", "4c", 0.25, 0.25, 0], ["Ti", "4e", 0, 0.4655, 0.25], ["O", "4e", 0, 0.832, 0.25], ["O", "8f", 0.0043, 0.357, 0.0687], ["O", "8f", 0.2428, 0.0703, 0.1586]]}}, "notes_on_the_results": {"notes": ["Through its 3 O, Li shares corners with 4 Pa and 2 Ti. Through its 6 O, Pa shares corners with 4 Li, 2 Pa (Pa–O–Pa 133°) and 4 Ti. Through its 4 O, Ti shares corners with 2 Li and 4 Pa.", "The formation energy is relative to bcc Li, tetragonal Pa, ω-Ti (lower in r²SCAN than its usual form) and O₂ molecules.", "The TiO₂ in the mixture lies 14 meV per atom below its usual form, which is in space group P4_2/mnm (COD 9001681).", "No moments survive from a start with parallel spins.", "The band gap is indirect, from a point near k = (0.38, 1, −0.2) to the zone-boundary point k = (0, 1, 0). The least direct gap lies at a point near k = (0.3, 1, −0.15). Here k is in the reciprocal axes of the conventional cell."]}, "run_times": {"relaxation_and_ground_state": ["The learned potential PET-MAD, first guess at the structure, which DFT may not use (16 atoms): 15 s on 4 vCPUs (AMD EPYC).", "r²SCAN single point, 2 runs (16 atoms): 14 s (30 k-points) and 23 s (45 k-points, spin-polarised) on 4 vCPUs (Intel Xeon).", "r²SCAN single point (16 atoms, 175 k-points): 11 s on 16 vCPUs (Intel Xeon).", "r²SCAN relaxation (16 atoms, 45 k-points, 6 steps): 7 s on 16 vCPUs (Intel Xeon).", "r²SCAN single point with band energies (16 atoms, 45 k-points, bands at 100 k-points): 14 s on 16 vCPUs (Intel Xeon).", "r²SCAN single point with band energies (16 atoms, 45 k-points, bands at 27 k-points): 25 s on 4 vCPUs (Intel Xeon).", "r²SCAN+SOC single point with band energies, 2 runs (16 atoms, 30 k-points): 16 s (bands at 13 k-points) and 31 s (with a search for the band edges over many further k-points) on 16 vCPUs (Intel Xeon).", "Together these used 26 vCPU-minutes."]}}